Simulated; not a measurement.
{"formula": "K2Fe2NpO6", "space_group": "Cm", "property": "refractive index and optical absorption", "method": {"name": "r²SCAN+U by independent particles, moved to HSE06's gap, without excitons, local fields, phonons or spin–orbit coupling", "program": "dft", "known_error": "We have no test on magnets, and in our tests on 54 other crystals with direct gaps over 1.2 eV, it missed the refractive index measured below the gap by 3% on average."}, "notes": ["In a magnet one shift for all transitions is crude, and those within an ion's own shell, which colour many such crystals, are missing. With Np, spin–orbit coupling could lower the edge by anything from almost nothing to about 1.2 eV, and no value from this spectrum is corrected for that. If p, d or f levels of Np form a band edge, spin–orbit coupling mixes them, which can brighten a weak or forbidden transition, though not one that parity forbids, and can shrink the spread between polarisations. r²SCAN+U misplaces the f levels of Np, so the transitions from or to them are unreliable.", "Spin–orbit coupling, which is left out, splits a partly filled f shell, and may change the gap and this spectrum markedly.", "The onsets share the error of HSE06's gap. We have no test on such magnets, and in our tests on four magnetic dioxides of actinides HSE06 missed the measured gap by 0.3 eV on average.", "The remaining notes are on the crystal's structure and ground state.", "A partly filled 5f shell has several states in r²SCAN, and a calculation can end in one that is up to 0.1 eV per atom above the lowest, with another gap and another ranking of the magnetic orders. An order of the 5f electrons can distort a crystal far more here than it really does: in our tests it strained a cubic one by 3.5%.", "The ground state's moments on neptunium are the spins alone, without the orbital moments that spin–orbit coupling brings. The real moments on neptunium, and their order, may be quite different, or they may vanish.", "r²SCAN puts the filled 5f levels of neptunium too high and the empty ones too low, so the real gap may be much wider than r²SCAN's, as it was by 1.5 to 2 eV in our tests of three dioxides.", "With spin–orbit coupling a gap in r²SCAN+U is usually too narrow, so it needn't be nearer the real one than the gap without.", "r²SCAN+U can choose the wrong magnetic order, or give one to a crystal that really has none."], "caution": "Some of these results are doubtful; see the notes after them.", "values": {"refractive_index_at_long_wavelengths": 2.06, "electronic_permittivity": 4.25, "refractive_index_at_589_nm": 2.41, "refractive_index_at_589_nm_by_polarisation": {"perpendicular to the ab plane": 1.95, "at 8° from b": 2.53, "at 8° from a": 2.7}, "birefringence_at_long_wavelengths": 0.275, "birefringence_at_589_nm": 0.743, "abbe_number": null, "onset_of_direct_absorption_at_1_per_μm_eV": 2.08, "onset_above_band_gap_eV": 0.03, "onset_of_direct_absorption_at_10_per_μm_eV": 2.28, "direct_absorption_at_589_nm_per_μm": 3.2, "efficiency_of_an_ideal_solar_cell_0.5_μm_thick_by_direct_absorption_percent": 20.2}, "structure": {"cell": {"a": 5.596, "b": 9.445, "c": 6.617, "beta": 109.33}, "sites": [["K", "4b", 0, 0.1773, 0], ["Fe", "4b", 0.0078, 0.3372, 0.4956], ["Np", "2a", 0.9953, 0, 0.4993], ["O", "2a", 0.2676, 0, 0.3344], ["O", "2a", 0.7517, 0, 0.6802], ["O", "4b", 0.2094, 0.1666, 0.6721], ["O", "4b", 0.2779, 0.3401, 0.3171]], "relaxed_in": "r²SCAN+U (U = 2.5 eV on Fe)", "starting_structure": "a calculated one from the Alexandria database"}, "ground_state": {"method": "r²SCAN+U", "program": "dft", "energy_above_hull_meV_per_atom": 109, "magnetic_order": "antiferromagnetic"}, "notes_on_the_results": {"notes": ["Every transition is moved up by 0.64 eV, which makes the least direct gap 2.08 eV, as in HSE06. The band gap in HSE06 is 2.05 eV, and without phonons nothing is absorbed between the two.", "The transition across r²SCAN+U's least direct gap is weak: its Kane energy 2|p|²/m is 0.01 eV, as a mean over polarisations. That is summed over the 2 transitions within about 0.03 eV of the lowest. No transition at that point up to 3.0 eV higher has a mean Kane energy of 1 eV.", "Some polarisation reaches 1 per μm at 2.08 eV, and at 2.85 eV all of them do, a spread of 0.77 eV. The first polarisation lies at 7° from a and the last nearly perpendicular to the ab plane, 89° apart.", "Up to 9 eV, the mean ε₂, smoothed by 0.1 eV, has peaks of 1.3 at 2.3 eV, 2.7 at 2.8 eV and 3.6 at 5.9 eV.", "Light of 589 nm lies above the direct gap, so the index there is the real part of a complex one, which we haven't tested and which can change fast with the wavelength. The mean index rises by 0.0712 from 656 to 486 nm, for an Abbe number of 19.6, which doesn't count, since the crystal absorbs at or near those wavelengths.", "Sunlight (AM1.5G) offers 13.5 mA/cm² above the band gap of 2.05 eV, of which a film 500 nm thick on a mirror, with no reflection at its front, absorbs 12.5. With only the radiative loss of a perfect absorber with that gap, a film's efficiency would be 20.2%.", "The remaining notes are on the crystal's structure and ground state.", "The crystal's relaxation began in space group C2/m with 11 atoms in the primitive cell, and didn't keep that symmetry."]}, "run_times": {"this_property": ["HSE06 single point with band energies, 2 runs (22 atoms, 24 k-points, bands at 5 k-points, spin-polarised): 14 to 20 min each on 16 vCPUs (Intel Xeon).", "PBEsol+U single point, 2 runs (22 atoms, 12 k-points, spin-polarised): 28 to 41 s each on 4 vCPUs (Intel Xeon).", "PBEsol+U search for the lowest filling of the orbitals (22 atoms, 12 k-points, spin-polarised, light settings): 1.9 min on 4 vCPUs (Intel Xeon).", "r²SCAN+U single point with independent-particle optics, 2 runs (22 atoms, 120 k-points, spin-polarised): 4.7 min (1 k-point for the optics, 73 empty bands) and 72 min (114 empty bands, k·p interpolation between the k-points) on 16 vCPUs (Intel Xeon).", "Together these used 30 vCPU-hours."]}}